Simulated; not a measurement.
{"material": "amorphous Hf₇₃Si₁₅Bi₁₂ oxide", "family": "optical oxide films and glasses", "design": {"base": "Hf", "second": "Bi", "second_percent": 12, "third": "Si", "third_percent": 15, "fourth": null, "fourth_percent": 0}, "nominal_atomic_percent": {"Bi": 4.08, "Hf": 24.83, "O": 65.99, "Si": 5.1}, "method": "One cell of this glass, which learned potentials quenched from the melt and DFT then relaxed. One cell's values scatter about the glass's. Springs kept the hot anions from pairing. So fast a quench leaves more disorder than a real glass has, and the composition may really crystallise or unmix. VASP then calculated the cells in r²SCAN+rVV10 at one k-point, without spin. A cell counts as relaxed if no force is over 0.15 eV/Å. A learned potential proposes how the ions follow a strain or a field, and directions in which it slides are pinned. That can leave one cell's modulus a fifth too high. The moduli are Voigt's averages, an upper bound. Neighbours are counted within 1.32 times the cation's usual distance to its three nearest anions, and their means are over the cations. The mean bond length averages each kind of bond's median. The formation energy is from the elements' crystals and molecules, whose runs had their own cutoff and k-meshes, with no correction. The electrons' responses are plain r²SCAN's. The spectrum is of independent electrons on a finer mesh, with the empty bands raised by HSE06's shift. Tauc's line is fitted where α is 30,000 to 200,000 per cm, and no gap is given where it ends well below the cells' lowest transitions. The index is at 633 nm, from ε∞ in a finite field, with that spectrum's dispersion.", "check_against_measurements": {"summary": "Against measurements on dense films and bulk glasses of oxides and oxynitrides, this method's mean error, and its root-mean-square error in a change, were: density 1% low and 5% (45 cases); Young's modulus 18% low and 21% (29 cases); index 1% high and 3% (34 cases); dielectric constant κ 3% low and 37% (76 cases); Tauc gap 13% low and 23% (31 cases, and 1 with no value). Over amorphous materials of all sorts, they were 1% high and 2% for 50 bond lengths, and 1% high and 13% for 53 coordination numbers. No formation energy or thermal conductivity was compared.", "properties": {"density": {"bar": "met", "least_change_taken_as_resolved": "12%"}, "Young's modulus": {"bar": "missed, with an error in a change of 21% (23% among films), against a bar of 11% and 64% for predicting no change", "least_change_taken_as_resolved": "26%"}, "refractive index": {"bar": "missed, with an error in a change of 4.1% among films, against a bar of 3.5% and 19% for predicting no change", "least_change_taken_as_resolved": "7%"}, "dielectric constant κ": {"bar": "missed, with an error in a change of 37% (45% among films), against a bar of 15% and 90% for predicting no change", "least_change_taken_as_resolved": "57%"}, "Tauc gap": {"bar": "missed, with an error in a change of 23%, against a bar of 9% and 39% for predicting no change", "least_change_taken_as_resolved": "26%"}, "mean bond length": {"bar": "missed, with an error in a change of 2.7% among films, against a bar of 2% and 22% for predicting no change", "least_change_taken_as_resolved": "4%"}, "mean coordination number": {"bar": "missed, with an error in a change of 13% (15% among films), against a bar of 10% and 69% for predicting no change", "least_change_taken_as_resolved": "17%"}}}, "atoms_in_the_cell": {"Bi": 4, "Hf": 25, "O": 66, "Si": 5}, "density_g_per_cm3": 8.124, "youngs_modulus_gpa": 98.502, "mean_coordination": 5.794, "mean_bond_length_angstrom": 2.07, "formation_energy_ev_per_atom": -3.352, "static_dielectric_constant": 17.601, "refractive_index": 2.034, "tauc_gap_ev": 4.816, "bulk_modulus_gpa": 85.284, "shear_modulus_gpa": 37.668, "electronic_dielectric_constant": 4.007, "hse06_gap_between_levels_at_gamma_ev": 4.864, "failures": [], "structure_from_the_learned_potential": {"cubic_cell_side_angstrom": 11.018, "positions_angstrom": {"Bi": [[2.415, 8.257, 10.465], [8.706, 2.775, 0.529], [0.957, 1.216, 5.866], [10.35, 9.659, 2.202]], "Hf": [[3.3, 6.597, 2.547], [9.048, 7.659, 8.904], [8.682, 5.969, 1.481], [3.303, 5.193, 10.211], [2.17, 2.112, 0.557], [4.866, 4.072, 4.524], [5.95, 2.404, 9.553], [8.324, 7.413, 4.839], [3.441, 5.966, 7.005], [0.005, 10.895, 9.516], [7.81, 10.748, 8.992], [8.693, 4.344, 4.501], [3.726, 1.122, 3.663], [3.187, 0.208, 8.9], [0.306, 6.675, 3.25], [5.354, 3.908, 1.321], [4.949, 0.199, 0.683], [9.61, 9.913, 6.39], [5.902, 0.589, 6.418], [10.747, 5.311, 6.689], [9.095, 2.426, 7.992], [6.825, 10.085, 3.445], [0.664, 3.564, 3.271], [5.072, 7.968, 5.047], [2.104, 9.026, 5.364]], "O": [[4.306, 6.041, 5.052], [2.578, 10.842, 4.772], [0.652, 8.276, 4.339], [4.81, 1.802, 5.23], [3.741, 9.959, 10.499], [5.879, 9.444, 1.133], [9.76, 4.609, 10.98], [9.66, 9.585, 8.59], [7.461, 6.594, 8.574], [10.249, 0.797, 7.537], [7.411, 4.358, 1.313], [10.926, 9.91, 0.201], [7.406, 0.72, 4.554], [8.703, 9.337, 4.555], [1.866, 5.24, 3.275], [3.141, 3.848, 0.768], [9.112, 2.567, 3.448], [7.647, 10.276, 7.04], [0.514, 2.544, 1.542], [7.324, 7.256, 0.93], [8.678, 2.519, 5.97], [1.503, 6.054, 6.52], [5.559, 9.99, 5.136], [9.323, 7.897, 6.76], [10.015, 0.478, 4.847], [5.182, 4.243, 10.309], [1.35, 1.295, 9.962], [8.256, 5.193, 6.49], [1.993, 2.246, 3.948], [3.311, 6.83, 8.939], [3.729, 6.705, 0.574], [2.978, 4.245, 8.428], [3.966, 1.569, 10.249], [9.728, 7.625, 2.431], [4.599, 10.77, 7.621], [6.582, 8.119, 3.676], [3.529, 8.233, 3.715], [6.25, 0.317, 10.056], [9.209, 0.985, 9.792], [4.905, 5.329, 2.71], [7.962, 5.92, 3.458], [6.718, 7.214, 6.115], [7.137, 1.471, 7.951], [6.748, 3.892, 4.64], [8.223, 9.806, 1.709], [9.871, 7.016, 10.779], [1.251, 5.511, 10.455], [7.864, 3.195, 9.61], [2.502, 1.723, 7.51], [1.532, 7.463, 1.877], [5.335, 0.223, 2.733], [10.222, 4.951, 2.62], [5.486, 5.302, 7.34], [3.406, 3.913, 6.06], [0.659, 9.999, 6.371], [4.496, 2.89, 2.906], [7.753, 9.005, 10.14], [10.845, 3.827, 5.125], [4.92, 2.501, 7.818], [6.089, 2.09, 0.721], [10.432, 6.132, 8.624], [10.014, 6.18, 4.926], [3.096, 0.744, 1.641], [3.532, 8.066, 6.455], [1.66, 9.909, 8.845], [10.557, 3.679, 7.846]], "Si": [[10.709, 5.691, 10.211], [3.458, 3.04, 7.423], [8.795, 1.533, 4.67], [6.935, 5.943, 7.192], [7.28, 8.822, 0.681]]}}, "structure_relaxed_by_dft": {"cubic_cell_side_angstrom": 10.99, "positions_angstrom": {"Bi": [[2.369, 8.227, 10.457], [8.674, 2.716, 0.549], [0.96, 1.221, 5.867], [10.368, 9.61, 2.225]], "Hf": [[3.293, 6.588, 2.551], [9.019, 7.632, 8.893], [8.659, 5.939, 1.465], [3.33, 5.196, 10.182], [2.178, 2.115, 0.525], [4.844, 4.06, 4.519], [5.935, 2.398, 9.521], [8.279, 7.389, 4.821], [3.406, 5.974, 6.984], [0.015, 10.847, 9.476], [7.792, 10.712, 8.959], [8.672, 4.334, 4.47], [3.714, 1.096, 3.65], [3.188, 0.183, 8.884], [0.297, 6.641, 3.262], [5.346, 3.889, 1.334], [4.941, 0.195, 0.684], [9.593, 9.872, 6.361], [5.898, 0.625, 6.391], [10.695, 5.327, 6.667], [9.07, 2.425, 7.972], [6.809, 10.053, 3.426], [0.654, 3.537, 3.252], [5.055, 7.976, 5.064], [2.08, 8.981, 5.355]], "O": [[4.29, 6.042, 5.035], [2.576, 10.8, 4.786], [0.592, 8.304, 4.304], [4.774, 1.823, 5.216], [3.732, 9.932, 10.484], [5.868, 9.417, 1.14], [9.739, 4.579, 10.963], [9.632, 9.554, 8.555], [7.438, 6.557, 8.572], [10.221, 0.793, 7.52], [7.399, 4.32, 1.341], [10.932, 9.863, 0.189], [7.386, 0.736, 4.51], [8.673, 9.309, 4.522], [1.856, 5.223, 3.267], [3.145, 3.849, 0.766], [9.136, 2.555, 3.426], [7.641, 10.263, 6.996], [0.516, 2.532, 1.51], [7.293, 7.22, 0.921], [8.666, 2.509, 5.946], [1.473, 6.112, 6.468], [5.542, 9.99, 5.118], [9.299, 7.848, 6.747], [9.993, 0.452, 4.829], [5.182, 4.232, 10.287], [1.364, 1.273, 9.908], [8.234, 5.187, 6.463], [1.981, 2.224, 3.925], [3.292, 6.827, 8.914], [3.724, 6.708, 0.577], [2.959, 4.236, 8.416], [3.965, 1.57, 10.215], [9.696, 7.582, 2.421], [4.636, 10.76, 7.619], [6.54, 8.089, 3.672], [3.494, 8.23, 3.734], [6.25, 0.323, 10.039], [9.19, 0.983, 9.767], [4.883, 5.311, 2.712], [7.929, 5.912, 3.439], [6.688, 7.206, 6.12], [7.127, 1.472, 7.927], [6.733, 3.876, 4.614], [8.213, 9.77, 1.71], [9.848, 6.991, 10.764], [1.264, 5.497, 10.447], [7.849, 3.193, 9.59], [2.518, 1.701, 7.495], [1.524, 7.472, 1.893], [5.327, 0.233, 2.721], [10.187, 4.934, 2.623], [5.448, 5.286, 7.31], [3.36, 3.921, 6.04], [0.659, 9.977, 6.374], [4.481, 2.872, 2.901], [7.745, 8.975, 10.114], [10.822, 3.841, 5.112], [4.923, 2.526, 7.778], [6.085, 2.078, 0.723], [10.422, 6.127, 8.609], [9.979, 6.171, 4.9], [3.082, 0.755, 1.635], [3.526, 8.064, 6.466], [1.662, 9.852, 8.804], [10.531, 3.683, 7.825]], "Si": [[10.691, 5.663, 10.192], [3.443, 3.039, 7.401], [8.787, 1.523, 4.649], [6.904, 5.925, 7.181], [7.267, 8.789, 0.682]]}}, "run_times": ["melt and quench on the learned potential PET-MAD-S 1.6 (with VASP's single points, to correct its pressure), 6 runs (97 to 100 atoms): 5,020 to 6,622 s each on 4 vCPUs (AMD EPYC, Intel Xeon).", "r²SCAN+rVV10 relaxation in VASP, 6 runs (97 to 100 atoms): 252 to 493 s each on 16 vCPUs (AMD EPYC, Intel Xeon).", "r²SCAN response to a field in VASP, 4 runs (97 to 100 atoms): 847 to 1,348 s each on 16 vCPUs (Intel Xeon).", "r²SCAN response to a field in VASP (again, by damped steps, as the Born charges had missed their sum rule), 4 runs (97 to 100 atoms): 1,319 to 1,554 s each on 16 vCPUs (AMD EPYC).", "r²SCAN+rVV10 force constants in VASP, 4 runs (97 to 100 atoms): 418 to 535 s each on 16 vCPUs (AMD EPYC, Intel Xeon).", "r²SCAN+rVV10 elastic constants in VASP, 6 runs (97 to 100 atoms): 749 to 1,390 s each on 16 vCPUs (AMD EPYC, Intel Xeon).", "HSE06 levels in VASP, 4 runs (97 to 100 atoms): 172 to 253 s each on 16 vCPUs (Intel Xeon).", "r²SCAN optical spectrum in VASP, 4 runs (97 to 100 atoms): 739 to 940 s each on 16 vCPUs (AMD EPYC, Intel Xeon)."]}